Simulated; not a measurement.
{"formula": "C8H8O3", "space_group": "P-1", "property": "Bader charges", "method": {"name": "r²SCAN+rVV10, with Bader's analysis of the density", "program": "our DFT code", "known_error": "In our tests on over 100 crystals, our DFT code's and VASP's mean charges of an element differed by 0.01 e in the median, and by about 0.3 e at most, in perchlorates, where our DFT code's match a calculation with all the electrons."}, "notes": ["Sites are numbered by element in the order of the structure's list, and are given only where an element's atoms differ by 0.05 e or more.", "A Bader charge is not an oxidation state: in a salt it's usually smaller, and in an alloy it also counts how the atoms share the space.", "Our own script averages the atoms' charges, and gives any maximum of the density on a bond between two like atoms of a non-metal or metalloid to those atoms.", "The remaining notes are on the crystal's structure and ground state.", "In a crystal of molecules, the gap in r²SCAN+rVV10 was typically 35 to 45% narrower than by G₀W₀ in our tests."], "structure": {"cell": {"a": 3.707, "b": 7.051, "c": 12.921, "alpha": 99.71, "beta": 92.8, "gamma": 90.51}, "sites": [["C", "2i", 0.0242, 0.1873, 0.2147], ["C", "2i", 0.0271, 0.9683, 0.3407], ["C", "2i", 0.1333, 0.1727, 0.7344], ["C", "2i", 0.1088, 0.1509, 0.3174], ["C", "2i", 0.1384, 0.957, 0.8605], ["C", "2i", 0.2155, 0.1374, 0.8367], ["C", "2i", 0.2817, 0.299, 0.3958], ["C", "2i", 0.3759, 0.2945, 0.9189], ["H", "2i", 0.0958, 0.9396, 0.4189], ["H", "2i", 0.1948, 0.3129, 0.7151], ["H", "2i", 0.1991, 0.9255, 0.9387], ["H", "2i", 0.2189, 0.4385, 0.2476], ["H", "2i", 0.266, 0.4336, 0.9088], ["H", "2i", 0.3279, 0.2701, 0.9983], ["H", "2i", 0.3324, 0.6944, 0.088], ["H", "2i", 0.464, 0.3669, 0.5386], ["O", "2i", 0.0997, 0.3568, 0.1858], ["O", "2i", 0.3493, 0.2541, 0.4893], ["O", "2i", 0.361, 0.4623, 0.3763]], "relaxed_in": "r²SCAN+rVV10", "starting_structure": "a measured one from the Crystallography Open Database"}, "values": {"mean_charges_e": {"C": 0.26, "H": 0.2, "O": -1.23}, "charges_of_unlike_sites_e": {"C1": 0.58, "C2": -0.02, "C3": -0.02, "C4": 0.01, "C5": -0.01, "C6": -0.01, "C7": 1.57, "C8": -0.04, "H1": 0.1, "H2": 0.05, "H3": 0.06, "H4": 0.64, "H5": 0.06, "H6": 0.04, "H7": 0.04, "H8": 0.66, "O1": -1.21, "O2": -1.23, "O3": -1.26}, "mean_basin_volumes_Å3": {"C": 9.3, "H": 5.1, "O": 17.0}}, "ground_state": {"method": "r²SCAN+rVV10", "program": "our DFT code", "energy_above_hull_meV_per_atom": 148, "magnetic_order": "none"}, "notes_on_the_results": {"notes": ["The remaining notes are on the crystal's structure and ground state.", "Its volume ends 8% smaller than in the measured structure from which it began. The calculation leaves out thermal and zero-point expansion."]}, "run_times": {"this_property": ["Our DFT code, r²SCAN+rVV10 single point with Bader charges (38 atoms, 140 k-points): 27 s on 16 vCPUs (AMD EPYC)."]}}